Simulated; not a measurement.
{"material": "P6/mmm NbB₂(10-11) on Fddd TiGe₂(010)", "family": "joints between two conductors", "design": {"substrate": "TiGe2", "film": "NbB2", "fit": 1}, "method": "One abrupt interface between two stoichiometric slabs in vacuum, at 0 K, with the film strained to the substrate. Indices are on the axes of each space group's standard setting. Each crystal was relaxed beforehand in r²SCAN+rVV10 in VASP. The learned potential PET-MAD ranked its faces and endings, and with D3 chose the arrangement, and but for magnetic metals and some other magnets set the film's thinning and inner displacements and each slab's far face, which DFT holds as they are. r²SCAN+rVV10 in our DFT code (PAW, 480 eV, dipole correction) relaxed up to 6 Å on each side of the interface, and the same atoms of each slab alone, for up to three pairs of endings. The values are those of the pair with the highest work of separation less the cost of its two cuts, which is the potential's less what the bare slabs gain in DFT.", "check_against_measurements": {"summary": "The works were compared with published values for 30 pairs. The 6 pairs of solid elements, whose values rest on estimated surface energies, were 0.27 J/m² off (root mean square), but the 24 of a metal on a carbide, nitride or boride, mostly measured as liquid drops and then raised by 28% (the median by which the solid metals' calculated surface energies exceed their liquids' measured surface tensions), were 1.3 J/m² too high on average, and their differences hardly beat predicting none (1.15 against 1.26 J/m²). The work functions of 41 faces, nearly all of elements, were 0.31 eV off, and 0.11 eV too low on average. Works between other compounds, and the distance, are unchecked. About a fifth of the library was added after this comparison: most of its magnets, ordered alloys and semimetals, every crystal of over 24 atoms, and those with Pr, Nd or a noble gas.", "properties": {"work of separation": {"bar": "missed, with an error in a change of 1.18 J/m², against a bar of 0.45 and 1.44 for predicting no change", "least_change_taken_as_resolved": "1.45 J/m²"}, "contact potential": {"bar": "missed, with an error in a change of 0.41 eV, against a bar of 0.30 and 0.82 for predicting no change", "least_change_taken_as_resolved": "0.45 eV"}}}, "warnings": ["Nothing tests how far the two crystals would react in time, or whether this interface could be grown. Other faces, endings or oxygen contents can give very different values."], "caution": "Some of these results are doubtful; see the notes after them.", "substrate": {"formula": "TiGe2", "space_group": "Fddd", "lattice_lengths_A": [5.016, 8.589, 8.74], "face": "(010)", "cells_in_the_ending": 1, "outer_planes_before_relaxing": "Ge, Ti at 0.7 Å, Ge at 1.4 Å, Ge at 2.1 Å", "on_the_relaxed_bare_face": "each element's outermost atom lies at a depth of 0.0 Å for Ge and 0.7 Å for Ti", "bare_work_function_eV": 4.67}, "film": {"formula": "NbB2", "space_group": "P6/mmm", "lattice_lengths_A": [3.098, 3.098, 3.32], "face": "(10-11)", "cells_in_the_ending": 1, "outer_planes_before_relaxing": "B, Nb at 0.3 Å, B at 0.7 Å, B at 2.1 Å", "on_the_relaxed_bare_face": "each element's outermost atom lies at a depth of 0.0 Å for B and 0.4 Å for Nb", "note": "The lattice lengths are the unstrained crystal's, and the bare levels the strained film's.", "bare_work_function_eV": 4.43}, "fit": "5 cells of NbB₂(10-11) on 3 of TiGe₂(010), with [10-1-2] along [30-1], in 65.8 Å² and 144 atoms; the film is strained by +1.9% and −2.5% in the plane and +0.5% along its normal", "values": {"work_of_separation_J_per_m2": 2.25, "shortest_distance_across_A": 2.17, "contact_potential_eV": -0.24}, "standard_errors": {}, "definitions": {"work_of_separation_J_per_m2": "The energy to part the interface into two relaxed slabs, with the film still strained.", "shortest_distance_across_A": "The shortest distance between an atom of the substrate and one of the film.", "contact_potential_eV": "The film's work function less the substrate's, on the bare faces that join."}, "search": ["the learned potential PET-MAD, with D3's dispersion, relaxed 32 placings, and has a work of separation of 2.79 J/m² for this one", "TiGe₂ ends, before relaxing and in one cell of its face, in Ge, Ti at 0.7 Å, Ge at 1.4 Å, Ge at 2.1 Å", "NbB₂ ends, before relaxing and in one cell of its face, in B, Nb at 0.3 Å, B at 0.7 Å, B at 2.1 Å"], "other_endings": [], "bonding": "shortest distance across 2.17 Å (B–Ge, the film's atom first); contacts within 1.17 times their covalent radii and 0.7 Å of both atoms' shortest: B–Ge 4.6 per nm² at 2.17–2.32 Å, B–Ti 10.6 per nm² at 2.23–2.61 Å, Nb–Ge 10.6 per nm² at 2.63–3.04 Å", "structure": {"cell_A": [[7.523, 4.37, 0.0], [-7.523, 4.37, 0.0], [0.0, 0.0, 38.4]], "symbols": "Ge Ti Ge Ge Ti Ge Ge Ti Ge Ge Ti Ge Ge Ti Ge Ge Ti Ge Ge Ti Ge Ge Ti Ge Ge Ti Ge Ge Ti Ge Ge Ti Ge Ge Ti Ge Ge Ti Ge Ge Ti Ge Ge Ti Ge Ge Ti Ge Ge Ti Ge Ge Ti Ge B Nb B B Nb B B Nb B B Nb B B Nb B B Nb B B Nb B B Nb B B Nb B B Nb B B Nb B B Nb B B Nb B B Nb B B Nb B B Nb B B Nb B B Nb B B Nb B B Nb B B Nb B B Nb B B Nb B B Nb B B Nb B B Nb B B Nb B B Nb B B Nb B B Nb B", "substrate_atoms": 54, "positions_from_the_learned_potential_A": [[1.27, 6.56, 7.01], [-2.5, 4.37, 7.72], [-1.24, 6.55, 8.22], [0.0, 4.36, 8.83], [1.25, 6.55, 9.78], [-2.51, 4.37, 10.45], [-1.26, 6.56, 11.09], [-0.0, 4.37, 11.82], [1.25, 6.55, 12.55], [-2.51, 4.37, 13.28], [-1.28, 6.57, 13.95], [0.02, 4.4, 14.66], [1.36, 6.65, 15.38], [-2.54, 4.36, 16.11], [-3.71, 2.17, 16.55], [0.85, 3.86, 18.12], [1.3, 6.57, 18.21], [-1.54, 4.76, 18.47], [-3.75, 6.56, 7.01], [-7.52, 4.37, 7.72], [1.26, 2.18, 8.22], [-5.01, 4.36, 8.83], [-3.76, 6.55, 9.78], [-7.52, 4.37, 10.45], [1.25, 2.19, 11.09], [-5.02, 4.37, 11.82], [-3.76, 6.55, 12.55], [0.0, 0.0, 13.28], [1.22, 2.2, 13.93], [-4.94, 4.46, 14.67], [3.91, 2.28, 15.62], [7.42, 4.34, 16.06], [-0.91, 6.31, 16.58], [-4.15, 3.94, 18.25], [3.33, 2.34, 18.54], [0.86, 0.52, 18.39], [-1.24, 2.19, 7.01], [2.51, 4.37, 7.72], [-3.75, 2.18, 8.22], [5.02, 4.36, 8.83], [-1.25, 2.18, 9.78], [2.51, 4.37, 10.45], [3.76, 6.56, 11.09], [5.02, 4.37, 11.82], [-1.25, 2.18, 12.55], [2.51, 4.37, 13.28], [3.74, 6.57, 13.92], [5.03, 4.43, 14.69], [-1.19, 2.24, 15.52], [2.46, 4.39, 16.09], [1.43, 2.05, 16.53], [5.62, 3.8, 17.93], [-1.44, 1.99, 18.49], [3.51, 5.0, 18.47], [1.01, 6.63, 31.39], [0.2, 4.41, 31.0], [2.32, 5.64, 30.97], [3.28, 6.2, 29.36], [0.91, 6.57, 29.0], [-4.5, 3.43, 28.67], [1.0, 4.87, 27.26], [3.12, 6.11, 26.91], [0.72, 6.46, 26.57], [1.71, 7.03, 25.17], [0.81, 4.76, 24.82], [2.93, 6.0, 24.46], [-0.6, 5.69, 23.1], [1.5, 6.91, 22.72], [0.64, 4.64, 22.38], [1.6, 5.2, 20.9], [-0.75, 5.61, 20.76], [1.31, 6.81, 20.42], [2.51, 4.01, 31.39], [1.7, 1.78, 31.0], [3.82, 3.02, 30.97], [4.78, 3.57, 29.36], [2.41, 3.95, 29.0], [4.53, 5.17, 28.67], [2.51, 2.25, 27.26], [4.63, 3.49, 26.91], [2.22, 3.83, 26.57], [3.21, 4.41, 25.17], [2.32, 2.14, 24.82], [4.44, 3.38, 24.47], [0.9, 3.06, 23.07], [3.02, 4.29, 22.71], [2.13, 2.02, 22.37], [3.13, 2.57, 20.93], [0.77, 2.96, 20.66], [2.84, 4.13, 20.33], [-2.0, 3.13, 31.39], [4.71, 5.28, 31.0], [-0.69, 2.14, 30.97], [0.27, 2.7, 29.36], [-2.1, 3.07, 29.0], [0.02, 4.3, 28.67], [-2.01, 1.38, 27.26], [0.11, 2.61, 26.91], [-2.29, 2.96, 26.57], [-1.3, 3.54, 25.17], [5.32, 5.64, 24.81], [-0.07, 2.5, 24.47], [-3.63, 2.19, 23.06], [-1.49, 3.42, 22.74], [5.13, 5.54, 22.34], [-1.4, 1.76, 20.9], [3.72, 6.52, 20.62], [-1.67, 3.37, 20.34], [-3.5, 5.75, 31.39], [-4.32, 3.53, 31.0], [-2.19, 4.77, 30.97], [-1.23, 5.32, 29.36], [-3.6, 5.69, 29.0], [-1.49, 6.92, 28.67], [-3.51, 4.0, 27.26], [-1.39, 5.23, 26.91], [-3.8, 5.58, 26.57], [-2.81, 6.16, 25.17], [-3.7, 3.89, 24.82], [-1.58, 5.12, 24.48], [-5.13, 4.8, 23.07], [-3.0, 6.05, 22.75], [-3.88, 3.79, 22.4], [-2.89, 4.36, 21.02], [-5.26, 4.67, 20.65], [-3.13, 5.93, 20.38], [-0.5, 0.51, 31.39], [-1.31, 7.03, 31.0], [0.82, 8.26, 30.97], [-5.75, 4.45, 29.36], [-0.59, 0.45, 29.0], [1.52, 1.68, 28.67], [-0.5, 7.5, 27.26], [-5.9, 4.36, 26.91], [6.74, 4.71, 26.57], [0.2, 0.92, 25.17], [-0.7, 7.39, 24.82], [-6.1, 4.25, 24.47], [5.4, 3.95, 23.06], [0.0, 0.81, 22.7], [-0.88, 7.31, 22.38], [0.06, 7.86, 20.88], [5.24, 3.87, 20.63], [-0.2, 0.73, 20.27]], "relaxed_positions_A": [[1.27, 6.56, 7.01], [-2.5, 4.37, 7.72], [-1.24, 6.55, 8.22], [0.0, 4.36, 8.83], [1.25, 6.55, 9.78], [-2.51, 4.37, 10.45], [-1.26, 6.56, 11.09], [-0.0, 4.37, 11.82], [1.25, 6.55, 12.55], [-2.51, 4.37, 13.28], [-1.25, 6.56, 13.99], [-0.01, 4.35, 14.71], [1.31, 6.58, 15.38], [-2.55, 4.34, 16.1], [-3.78, 2.2, 16.57], [0.93, 3.8, 18.2], [1.31, 6.52, 18.24], [-1.37, 4.67, 18.45], [-3.75, 6.56, 7.01], [-7.52, 4.37, 7.72], [1.26, 2.18, 8.22], [-5.01, 4.36, 8.83], [-3.76, 6.55, 9.78], [-7.52, 4.37, 10.45], [1.25, 2.19, 11.09], [-5.02, 4.37, 11.82], [-3.76, 6.55, 12.55], [0.0, 0.0, 13.28], [1.26, 2.18, 13.98], [-4.97, 4.4, 14.68], [3.83, 2.22, 15.56], [7.42, 4.29, 16.08], [-1.01, 6.32, 16.62], [-4.13, 3.99, 18.28], [3.38, 2.37, 18.59], [0.86, 0.44, 18.42], [-1.24, 2.19, 7.01], [2.51, 4.37, 7.72], [-3.75, 2.18, 8.22], [5.02, 4.36, 8.83], [-1.25, 2.18, 9.78], [2.51, 4.37, 10.45], [3.76, 6.56, 11.09], [5.02, 4.37, 11.82], [-1.25, 2.18, 12.55], [2.51, 4.37, 13.28], [3.77, 6.55, 13.96], [5.01, 4.38, 14.72], [-1.22, 2.19, 15.52], [2.47, 4.36, 16.12], [1.39, 2.02, 16.6], [5.59, 3.82, 17.96], [-1.41, 1.97, 18.54], [3.56, 5.05, 18.51], [0.99, 6.63, 31.46], [0.18, 4.41, 31.07], [2.3, 5.64, 31.04], [3.26, 6.2, 29.43], [0.89, 6.57, 29.07], [-4.51, 3.43, 28.73], [0.98, 4.87, 27.33], [3.11, 6.11, 26.98], [0.7, 6.46, 26.63], [1.69, 7.03, 25.23], [0.82, 4.78, 24.89], [2.93, 6.01, 24.53], [-0.59, 5.71, 23.16], [1.51, 6.93, 22.78], [0.65, 4.67, 22.43], [1.63, 5.24, 20.99], [-0.74, 5.64, 20.81], [1.33, 6.84, 20.45], [2.5, 4.0, 31.46], [1.68, 1.78, 31.07], [3.81, 3.02, 31.04], [4.77, 3.57, 29.43], [2.4, 3.95, 29.07], [4.51, 5.17, 28.73], [2.49, 2.25, 27.33], [4.61, 3.48, 26.98], [2.2, 3.83, 26.63], [3.2, 4.41, 25.23], [2.31, 2.15, 24.9], [4.43, 3.39, 24.54], [0.92, 3.09, 23.15], [3.06, 4.32, 22.8], [2.16, 2.05, 22.43], [3.17, 2.62, 21.01], [0.81, 3.01, 20.76], [2.88, 4.19, 20.4], [-2.02, 3.13, 31.46], [4.69, 5.28, 31.07], [-0.71, 2.14, 31.04], [0.25, 2.7, 29.43], [-2.12, 3.07, 29.07], [-0.0, 4.3, 28.73], [-2.03, 1.38, 27.33], [0.1, 2.61, 26.98], [-2.31, 2.96, 26.63], [-1.32, 3.54, 25.23], [5.32, 5.64, 24.89], [-0.08, 2.5, 24.53], [-3.61, 2.21, 23.13], [-1.48, 3.43, 22.79], [5.16, 5.57, 22.4], [-1.35, 1.8, 20.95], [3.75, 6.54, 20.69], [-1.64, 3.4, 20.38], [-3.52, 5.75, 31.46], [-4.33, 3.53, 31.07], [-2.21, 4.77, 31.04], [-1.25, 5.32, 29.43], [-3.62, 5.69, 29.07], [-1.51, 6.92, 28.73], [-3.53, 4.0, 27.33], [-1.41, 5.23, 26.98], [-3.81, 5.58, 26.63], [-2.82, 6.16, 25.23], [-3.7, 3.9, 24.9], [-1.58, 5.13, 24.54], [-5.11, 4.83, 23.13], [-2.98, 6.08, 22.82], [-3.86, 3.81, 22.45], [-2.86, 4.39, 21.09], [-5.24, 4.71, 20.71], [-3.09, 5.98, 20.46], [-0.51, 0.51, 31.46], [-1.33, 7.03, 31.07], [0.8, 8.26, 31.04], [-5.77, 4.45, 29.43], [-0.61, 0.45, 29.07], [1.5, 1.68, 28.73], [-0.52, 7.49, 27.33], [-5.92, 4.36, 26.98], [6.72, 4.71, 26.63], [0.19, 0.91, 25.23], [-0.7, 7.4, 24.89], [-6.11, 4.25, 24.53], [5.43, 3.98, 23.13], [0.02, 0.85, 22.78], [-0.87, 7.32, 22.44], [0.09, 7.89, 20.98], [5.29, 3.89, 20.73], [-0.14, 0.75, 20.32]], "largest_force_eV_per_A": 0.025}, "notes_on_the_results": {"warnings": ["The joined cell has rearranged, moving an atom of Ge in TiGe₂ by 1.3 Å, and another search could end elsewhere."]}, "run_times": ["structure search with the learned potential PET-MAD and D3 (144 atoms): 253 s on 16 vCPUs (AMD EPYC).", "r²SCAN+rVV10 relaxation of a slab in our DFT code, 3 runs (54 to 144 atoms): 65 to 190 s each on 16 vCPUs (AMD EPYC).", "r²SCAN+rVV10 single point of a slab in our DFT code, 3 runs (54 to 144 atoms): 45 to 526 s each on 16 vCPUs (AMD EPYC, Intel Xeon)."]}